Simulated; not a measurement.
{"formula": "MnPt5", "space_group": "P4/mmm", "property": "Bader charges", "method": {"name": "r²SCAN, with Bader's analysis of the density", "program": "our DFT code", "known_error": "In our tests on over 100 crystals, our DFT code's and VASP's mean charges of an element differed by 0.01 e in the median, and by about 0.3 e at most, in perchlorates, where our DFT code's match a calculation with all the electrons."}, "notes": ["Sites are numbered by element in the order of the structure's list, and are given only where an element's atoms differ by 0.05 e or more.", "A Bader charge is not an oxidation state: in a salt it's usually smaller, and in an alloy it also counts how the atoms share the space.", "Our own script averages the atoms' charges, and gives any maximum of the density on a bond between two like atoms of a non-metal or metalloid to those atoms.", "Electrons between the atoms, as in an electride, count as an atom's unless the density has a maximum there.", "The values leave out spin–orbit coupling.", "The remaining notes are on the crystal's structure and ground state.", "r²SCAN can give a metal moments that are too large, or that the real one lacks, and can choose the wrong order."], "structure": {"cell": {"a": 2.768, "c": 11.787}, "sites": [["Mn", "1a", 0, 0, 0], ["Pt", "1d", 0.5, 0.5, 0.5], ["Pt", "2g", 0, 0, 0.331], ["Pt", "2h", 0.5, 0.5, 0.157]], "relaxed_in": "r²SCAN", "starting_structure": "a calculated one from the Alexandria database"}, "values": {"mean_charges_e": {"Mn": 0.98, "Pt": -0.2}, "charges_of_unlike_sites_e": {"Pt1": 0.01, "Pt2": -0.03, "Pt3": -0.47}, "mean_basin_volumes_Å3": {"Mn": 9.9, "Pt": 16.1}}, "ground_state": {"method": "r²SCAN", "program": "our DFT code", "energy_above_hull_meV_per_atom": 89, "magnetic_order": "antiferromagnetic"}, "notes_on_the_results": {"notes": ["The remaining notes are on the crystal's structure and ground state.", "The crystal lies 89 meV per atom above another structure of this formula, one from Alexandria in space group Cmmm."]}, "run_times": {"this_property": ["Our DFT code, r²SCAN single point with Bader charges (12 atoms, 486 k-points, spin-polarised): 60 s on 16 vCPUs (Intel Xeon)."]}}